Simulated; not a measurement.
{"step": "CH3OH* → CH3O* + H*", "face": "C49-TiSi₂(021)", "about": "Part of a network of reactions for the thermal atomic layer deposition of TiSi2 on itself. The slab was cut from the crystal at rev-vdW-DF2's lattice (a = 3.537, b = 13.585, c = 3.572 Å), and is 8.6 Å thick, with its lowest 56% of atoms held and Si outermost. In rev-vdW-DF2 it had the lowest surface energy, by only 0.1%, of 34 endings of 9 low-index faces that aren't polar, each in its smallest cell, at chemical potentials midway between those of the film's equilibria with its two neighbouring solids. In rev-vdW-DF2's tests of this slab with Cl, CO and an adatom, a finer k-mesh than the energies' moved an energy of adsorption by up to 0.010 eV (0.7%), a wider cell (where the site was the same) by 0.01 eV (0.8%), and more held layers by 0.04 eV (3.3%), where the percentages are of those energies' mean size. By rev-vdW-DF2's static energies this ending would take up more Si even at the film's Si-poor limit, so a lone fragment here binds to a face that would probably be partly covered. The solid TiSi2 of a cycle's reactions is the usual form, against which this one's static energy is -0.015 eV an atom in rev-vdW-DF2. The film is taken to be this form of the crystal, though it may grow in another, or be amorphous.", "method": "Plane-wave PAW DFT in our DFT code. rev-vdW-DF2 made the structures and vibrations, from starts that learned potentials proposed, and r²SCAN+rVV10, optB88-vdW and RPBE are single points on those structures. optB88-vdW is close kin to rev-vdW-DF2, so their agreement shows little, and RPBE has no dispersion, so it binds large fragments too weakly. A star marks what is adsorbed. Each fragment is alone in its cell on a clean face, where a film that grows is crowded and rough. Energies are electronic, with no zero-point energy unless they say so. The slab is Ti30Si60, with its lowest 50 atoms held, in a cell of 1.36 nm² by 25 Å, with a dipole correction. Its k-mesh is 2×2 shifted for structures and 3×3 for energies, which are extrapolated from a Gaussian smearing of 0.2 eV. Each energy had a search for lower electronic states. rev-vdW-DF2's also tested for a magnet, and the other methods have spin only where it found one. Wavenumbers are with the slab held still, so by the reduced mass the stretch of a bond to one of its atoms is too low, by up to about half where that atom is much the lighter. Reactants and products are each at their lowest found, and apart, from runs that aren't among those timed here. Free molecules and solids were relaxed in rev-vdW-DF2 too, in cells and meshes of their own, and each method has one cutoff for them and the slab. Atoms count as bonded within 1.22 times the sum of their covalent radii plus 0.1 Å, and hollows of different stacking aren't told apart.", "search": "The learned potential PET-MAD began 18 scans and 40 guesses with the bonds half made, and refined the lowest, which it also tried at 24 other places. Another learned potential climbed from 32 copies of the lowest tops. DFT tried 3 of the lowest paths, and a lower one may exist. Moves between sites and conformers are taken to be faster than the step. One calculator jumped between all these structures, which is the likely cause of any warning on its trajectory's energy.", "known_errors": ["Against 15 barriers of small molecules on Ru, Rh, Ir and NiAl, derived from measurements (three are those of functionals that match molecular beams, one of them RPBE), the mean absolute error was 0.41 eV (46% of the mean size) in rev-vdW-DF2, 0.50 (55%) in r²SCAN+rVV10, 0.35 (39%) in optB88-vdW and 0.16 (18%) in RPBE. On average rev-vdW-DF2 put the 7 from the gas 0.56 eV (77%) too low, the 5 splittings on the surface 0.29 eV (31%) too low and the 3 recombinations 0.28 eV (22%) too high. In rev-vdW-DF2, 29 differences between them of over 0.2 eV (0.87 on average) were 58% off, and 86% had the right sign. So rev-vdW-DF2 missed our pass mark (0.2 eV and 25%, with differences under 50% off and 85% right in sign). RPBE met it. Trends between faces are barely tested. No measured case had a halogen, a precursor or a large ligand, or was on Mo or a silicide.", "A random 162 steps were searched again on PET-MAD alone, about three times as hard and from another seed. In rev-vdW-DF2 its top was over 0.1 eV lower (about 14% of a typical barrier) in 24, and that much higher in 11. Only 10 of the lower ones were converged saddles that lead to the products, and those were at most 0.5 eV lower.", "As a test of the program alone, VASP made r²SCAN+rVV10 single points on the same structures for 1099 steps of smaller fragments without spin. Its barriers differed from our DFT code's by a mean 0.004 eV (0.6% of their mean size), and by at most 0.03."], "outcome": "The top is a saddle that was converged on DFT's forces, with a negative curvature along its mode. DFT relaxations from its two sides gave the structures before and after it. Those could stop at 0.05 eV/Å, so either may be a shelf and no true minimum.", "top_above_the_reactants_eV": {"rev-vdW-DF2": 0.35, "r²SCAN+rVV10": 0.36, "optB88-vdW": 0.38, "RPBE": 0.69, "range": "0.34 eV, 76% of their mean size (0.03 eV without RPBE)"}, "top_above_the_free_molecule_eV": {"rev-vdW-DF2": -0.16, "r²SCAN+rVV10": -0.21, "optB88-vdW": -0.13, "RPBE": 0.63, "range": "0.84 eV, 297% of their mean size (0.08 eV without RPBE)", "signs": "differ, but only by RPBE's"}, "reaction_energy_eV": {"rev-vdW-DF2": -1.46, "r²SCAN+rVV10": -1.61, "optB88-vdW": -1.5, "RPBE": -1.12, "range": "0.49 eV, 34% of their mean size (0.15 eV without RPBE)", "signs": "agree"}, "rates": {"about": "By transition-state theory, at kT/h over the highest in free energy of the top and the two sides, with no tunnelling, diffusion or count of equivalent paths. Where two fragments meet, a constant is per site, and is to be multiplied by both coverages. The adsorbate's atoms vibrate harmonically on a rigid slab, with imaginary modes and those under 50 cm⁻¹ raised to that, which understates the entropy of what is loosely bound.", "°C": [200, 300, 400], "forward": {"rev-vdW-DF2_zero_point_change_to_the_top_eV": -0.17, "rev-vdW-DF2_prefactor_over_the_top_at_300_°C_per_s": "8.2e+11", "log10_rate_constant_per_s": {"rev-vdW-DF2": [10.0, 10.3, 10.6], "r²SCAN+rVV10": [9.9, 10.2, 10.5], "optB88-vdW": [9.6, 10.0, 10.3], "RPBE": [6.3, 7.3, 8.0], "range": [3.7, 3.0, 2.6], "range_without_RPBE": [0.4, 0.3, 0.3]}}, "backward": {"rev-vdW-DF2_zero_point_change_to_the_top_eV": -0.06, "rev-vdW-DF2_prefactor_over_the_top_at_300_°C_per_s": "4.7e+12", "log10_rate_constant_per_s": {"rev-vdW-DF2": [-6.0, -2.7, -0.4], "r²SCAN+rVV10": [-7.7, -4.1, -1.6], "optB88-vdW": [-6.8, -3.3, -0.9], "RPBE": [-6.1, -2.8, -0.4], "range": [1.7, 1.4, 1.2], "range_without_RPBE": [1.7, 1.4, 1.2]}}, "from_the_gas": {"about": "Of an ideal gas that is trapped at every collision, and then either leaves or takes this step, on 15 sites a nm².", "collisions_per_site_and_s_at_10_Pa": [14000.0, 13000.0, 12000.0], "log10_chance_per_collision": {"rev-vdW-DF2": [-1.1, -1.5, -1.7], "r²SCAN+rVV10": [-0.7, -1.1, -1.4], "optB88-vdW": [-1.4, -1.8, -2.0], "RPBE": [-9.6, -8.5, -7.7], "range": [8.9, 7.4, 6.3], "range_without_RPBE": [0.7, 0.7, 0.6]}}}, "in_rev-vdW-DF2": {"apart": {"CH3OH*": "O to 1 Si", "CH3O*": "O to 1 Si and 1 Ti", "H*": "H to 1 Si"}, "along_the_path": {"before": {"eV_against_the_top_on_the_structures_mesh": -0.27, "parting_O5–H6_Å": 1.0, "bonded": "O to 1 Si and 1 Ti"}, "top": {"eV_against_the_top_on_the_structures_mesh": 0.0, "parting_O5–H6_Å": 1.22, "bonded": "O to 1 Si and 1 Ti; H to 1 Ti"}, "after": {"eV_against_the_top_on_the_structures_mesh": -1.45, "parting_O5–H6_Å": 2.61, "bonded": "O to 1 Si and 1 Ti; H to 1 Si and 1 Ti"}}, "at_the_top": {"bonds_to_the_slab_Å": {"O5–Si(s)": [1.92], "O5–Ti(s)": [2.28], "H6–Ti(s)": [2.12]}, "own_bonds_Å": {"C1–H2": 1.1, "C1–H3": 1.1, "C1–H4": 1.1, "C1–O5": 1.46, "O5–H6": 1.22}, "bader_charge_e": -0.41, "bader_charges_e": {"C1": 0.41, "H2": 0.04, "H3": 0.06, "H4": 0.05, "O5": -1.23, "H6": 0.27}, "work_function_eV": {"clean": 4.95, "with_it": 4.37}, "d_band_centre_of_the_bonded_atoms_when_clean_eV": 1.01, "largest_move_of_a_slab_atom_Å": 0.26, "wavenumbers_cm-1": "1164i 90 126 137 225 273 325 789 932 1121 1128 1244 1408 1423 1435 2954 3046 3053", "structure_Å": "C1 0.00 0.00 2.07; H2 -0.83 -0.32 2.71; H3 0.76 -0.79 1.97; H4 0.46 0.92 2.45; O5 -0.53 0.31 0.74; H6 -0.63 1.51 0.54; Ti(s) 0.57 1.00 -1.13; Si(s) -1.27 -0.96 -0.49"}}, "notes": ["No barrier was sought between the gas and its adsorbed state."], "run_times": ["a search for a fragment's poses with the learned potential PET-MAD (96 atoms): 335 s on 16 vCPUs (Intel Xeon).", "a search for a step's saddles with the learned potential PET-MAD (96 atoms): 1,660 s on 16 vCPUs (Intel Xeon).", "rev-vdW-DF2 search for a saddle and its ends in our DFT code, with the learned potential PET-MAD choosing the steps (96 atoms): 967 s on 16 vCPUs (Intel Xeon).", "rev-vdW-DF2 relaxation of a slab in our DFT code (90 atoms): 52 s on 16 vCPUs (Intel Xeon).", "rev-vdW-DF2 single point on a slab in our DFT code, with a search for lower electronic states, 3 runs (90 to 96 atoms): 31 to 490 s each on 16 vCPUs (AMD EPYC, Intel Xeon).", "r²SCAN+rVV10 single point on a slab in our DFT code, with a search for lower electronic states, 2 runs (90 to 96 atoms): 119 to 166 s each on 16 vCPUs (AMD EPYC).", "optB88-vdW single point on a slab in our DFT code, with a search for lower electronic states, 2 runs (90 to 96 atoms): 33 to 69 s each on 16 vCPUs (AMD EPYC, Intel Xeon).", "RPBE single point on a slab in our DFT code, with a search for lower electronic states, 2 runs (90 to 96 atoms): 44 to 77 s each on 16 vCPUs (AMD EPYC, Intel Xeon).", "searches for saddles and their ends with a learned potential, and not DFT (96 atoms): 18 s on one shared H100.", "rev-vdW-DF2 force constants of an adsorbate by finite differences in our DFT code (96 atoms): 552 s on 16 vCPUs (AMD EPYC)."]}